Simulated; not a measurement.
{"formula": "Y2CoO5", "space_group": "Pnma", "property": "orbital make-up of the electronic states", "method": {"name": "r²SCAN+U (U = 2.3 eV on Co), with Löwdin's projections of the states", "program": "our DFT code", "known_error": "In our tests on eleven compounds of Cr to Ni, VASP's U, which acts on other orbitals than our DFT code's, gave the d states 1 to 9 points more of the valence edge, in one made the lowest empty state another band's, and moved the d states' centre up by up to 0.4 eV and the anion's p down by up to 0.6 in the five where those were compared, while another choice of orbitals often changes a share by 10 to 60% of itself."}, "notes": ["Our DFT code projects the states on free atoms' orbitals, made orthogonal by Löwdin's method, and our own script averages over energy, so counts and shares are approximate.", "A shell's centre is the mean energy of the middle 80% of its filled states, over all its element's atoms, and its marks are the means around their 10% and 90% points. Its count includes its share of the bonds, so a formally empty shell has one too.", "What a shell has below the lowest energy that is counted, as in the 2s bands of N, O and F, is left out, so its count can be short.", "Energies are from the Fermi level, and states are counted down to −12 eV. A shell may have gaps between its marks, so its centre is a mean and needn't be a level. Weight in a distant band can pull a mark far out, and the centre too.", "The U lowers the filled states of the shell that it acts on and raises the empty ones, so these figures depend on its size.", "Densities of states are of both spins, and are converged to about 5%, except beside narrow peaks and in dips. Those at the Fermi level are averaged over about 0.1 eV, so beside a steep edge they take in its tail.", "The rest of the states lies in shells that aren't named, such as most elements' outer s, or in no orbital, as between the atoms. Most metals' empty p shells aren't projected on, so their neighbours' counts and shares take in part of that weight.", "The d shell of Y is wide enough to take in part of the neighbours' states, so its weight in the filled states and at the Fermi level can be too high.", "The remaining notes are on the crystal's structure and ground state.", "r²SCAN+U can choose the wrong magnetic order, or give one to a crystal that really has none."], "caution": "The crystal's structure or ground state is in some doubt; see the notes after the results.", "structure": {"cell": {"a": 10.245, "b": 3.681, "c": 11.114}, "sites": [["Y", "4c", 0.1056, 0.25, 0.2218], ["Y", "4c", 0.1371, 0.25, 0.557], ["Co", "4c", 0.182, 0.25, 0.8787], ["O", "4c", 0.0158, 0.25, 0.8363], ["O", "4c", 0.2207, 0.25, 0.0395], ["O", "4c", 0.2617, 0.25, 0.381], ["O", "4c", 0.2623, 0.25, 0.7286], ["O", "4c", 0.4903, 0.25, 0.1034]], "relaxed_in": "r²SCAN+U (U = 2.3 eV on Co)", "starting_structure": "a calculated one from the Alexandria database"}, "values": {"filled_shells": {"Y 4d": {"electrons_per_atom": 1.1, "centre_eV": -2.69, "lower_mark_eV": -4.7, "upper_mark_eV": -1.1}, "Co 3d": {"electrons_per_atom": 6.8, "centre_eV": -4.53, "lower_mark_eV": -6.5, "upper_mark_eV": -1.0}, "O 2p": {"electrons_per_atom": 4.9, "centre_eV": -2.26, "lower_mark_eV": -4.7, "upper_mark_eV": -0.7}}, "states_at_the_fermi_level_per_eV_per_atom": 0.11, "mean_states_per_eV_per_atom_in_ranges_from_the_fermi_level": {"−1.5 to 0 eV": 0.82, "−0.3 to 0 eV": 0.2, "0 to 0.3 eV": 0.078, "0 to 1.5 eV": 0.096}, "shares_at_the_fermi_level_percent": {"O 2p": 77, "Co 3d": 18, "Y 4d": 2, "the rest": 3}, "states_at_the_fermi_level_per_eV_per_atom_of_its_element": {"Y 4d": 0.008, "Co 3d": 0.16, "O 2p": 0.14}}, "ground_state": {"method": "r²SCAN+U", "program": "our DFT code", "energy_above_hull_meV_per_atom": 87, "magnetic_order": "ferromagnetic"}, "notes_on_the_results": {"notes": ["Within 1.5 eV of the Fermi level the density of states, per eV and atom and averaged over about 0.1 eV, is highest (1.27) at −1.05 eV. It stays above half of that from −2.98 to −0.38 eV, which reaches beyond those 1.5 eV. Within 1.5 eV of the Fermi level it is lowest (0.057) at +0.60 eV.", "The remaining notes are on the crystal's structure and ground state.", "The electrons with a U may settle in several states, and this is the lowest that a search found in this cell.", "The crystal comes out as a metal with its U, which suits insulators: a U favours moments, and an order of charges or orbitals that would open a gap can be missed."]}, "run_times": {"this_property": ["Our DFT code, r²SCAN+U single point with density of states (32 atoms, 160 k-points, 756-point k-mesh for the density of states, spin-polarised): 9.5 min on 16 vCPUs (AMD EPYC)."]}}